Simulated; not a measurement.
{"formula": "CuInGeS4", "space_group": "I-4", "property": "large polarons", "method": {"name": "r²SCAN, by Fröhlich's model and Feynman's solution of it, from the band masses, the Born charges and the vibrations at Γ", "program": "dft", "known_error": "In our tests on six simple semiconductors and halides, the electrons' coupling lay within 20% of the value that follows from measurements in five (listed by Devreese, arXiv:cond-mat/0004497) and was half of it in CuCl (whose measured phonon we took from memory), and holes, edges of d or f bands and compounds of Pb, Bi or Po weren't tested."}, "notes": ["Spin–orbit coupling is left out. Where an edge is made of the levels of In, other than s levels, it can change that carrier's mass severalfold, and the other values change with the mass.", "Masses are in electron masses, at the polar phonons' energy from each band edge, and α is the Fröhlich coupling. The model leaves out short-range forces, which can trap a carrier whatever its α.", "Here k is in the reciprocal vectors of the cell that is given.", "The remaining notes are on the crystal's structure and ground state.", "r²SCAN puts Cu's and Ag's filled d levels too high, so such a compound's gap is typically 0.6 to 1.1 eV too narrow, and can close."], "structure": {"cell": {"a": 5.573, "c": 10.092}, "sites": [["Cu", "2a", 0, 0, 0], ["In", "2b", 0, 0, 0.5], ["Ge", "2c", 0, 0.5, 0.25], ["S", "8g", 0.2264, 0.2444, 0.1342]], "relaxed_in": "r²SCAN", "starting_structure": "a calculated one from the Materials Project"}, "values": {"electron_frohlich_coupling": 0.461, "electron_polaron_binding_meV": 15, "electron_polaron_mass_m_e": 0.26, "hole_frohlich_coupling": 0.953, "hole_polaron_binding_meV": 31, "hole_polaron_mass_m_e": 1.4, "mean_longitudinal_polar_phonon_meV": 32}, "ground_state": {"method": "r²SCAN", "program": "dft", "energy_above_hull_meV_per_atom": 0, "magnetic_order": "none"}, "notes_on_the_results": {"notes": ["ε∞ is 6.66 and ε₀ is 9.45, and 1/ε∞ − 1/ε₀, as a mean over directions, is 0.0441. The longitudinal polar modes that screen most lie between 11 and 49 meV. One mean stands for them only roughly.", "Electrons, at Γ: the conductivity mass is 0.24, and α uses ⟨√m⟩² = 0.24. Summed over the polar modes, α is 0.46, and with a mean phonon of 32 meV the length √(ħ/2mω) is 22.5 Å. The polaron is bound by 14.8 meV, and its mass is 0.26.", "Holes, at Γ: the conductivity mass is 1.1, and α uses ⟨√m⟩² = 1.0, over 2 bands. Summed over the polar modes, α is 0.95, and with a mean phonon of 32 meV the length √(ħ/2mω) is 10.9 Å. The polaron is bound by 30.7 meV, and its mass is 1.4. With the band's anisotropy, the coupling adds to the polaron's mass, to first order, as α = 1.07 would in a round band. By direction and band, the masses run from about 0.26 to 4.2 or more, so one mass stands for them only roughly. Another valley at a point near k = (0.43, 0.49, 0), 0.11 eV further from the gap, is left out.", "Each band within 0.12 eV of an edge is calculated out to 0.4 Å⁻¹ from it, and interpolated smoothly between the calculated directions. The conductivity mass is from the carriers' mean squared speed in those bands, by Boltzmann's weights. Their kT is set to two fifths of the phonons' energy, so that a parabolic band's current would be carried at that energy.", "For the coupling and the range of masses, a band is taken as a parabola in each direction, which understates α and the polaron's mass where it flattens further out. Where it doesn't reach the phonons' energy, the parabola is fitted where it comes nearest to that, and is rough. In the coupling, a split-off band counts by its Boltzmann factor at 300 K, or is left out if it's over 0.04 eV away and flat in some direction. A polaron's mass is the conductivity mass times the factor that Feynman's whole solution gives for the ellipsoid that best fits its band."]}, "run_times": {"this_property": ["r²SCAN DFPT Γ-point phonons, permittivity and Born charges with their ground state (7 atoms, 5×5×5 k-mesh, further k-points of its own for the field's response): 27 s on 16 vCPUs (AMD EPYC).", "r²SCAN single point with band energies, 4 runs (7 atoms, 4×4×4 k-mesh): from 7 s (bands at 15 k-points) to 11 s (bands at 49 k-points) on 4 vCPUs (AMD EPYC), summing to 34 s.", "Together these used 9.5 vCPU-minutes."]}}